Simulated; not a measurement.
{"formula": "La6As2P3Te", "space_group": "C2/m", "property": "optical response and colour of a metal", "method": {"name": "r²SCAN+rVV10", "program": "dft", "known_error": "In our tests on 21 metals, its reflectance near 633 nm missed the measured one by 4 percentage points in the median, but by 19 to 28 in copper, TiN and AuAl₂, and in an earlier test by 38 in VN."}, "notes": ["The spectrum is that of independent particles, without local fields or spin–orbit coupling. The free electrons' damping isn't calculated, but taken as 0.1 eV. The transitions between bands are smeared by 0.1 eV, and their lifetimes, which would smooth peaks and dips, are left out.", "A reflectance is a flat surface's at normal incidence, and the colour is that of its mirror reflection in daylight. They and ε are means over polarisations. The film is free-standing and has that mean ε, and the sunlight is AM1.5G. The sphere is far smaller than the wavelength, and a value for a range is a mean over photon energy.", "r²SCAN+rVV10 misplaces the f levels of La, so the transitions from or to them are unreliable.", "The lowest plasmon is taken as the first energy at which ε₁ rises through zero with an ε₂ under 2, or under 5 if that zero is sharp. The strongest peak of energy loss can lie far higher."], "values": {"unscreened_plasma_energy_of_free_electrons_eV": 2.78, "least_unscreened_plasma_energy_over_polarisations_eV": 2.63, "polarisation_of_plasmon_and_onset": "none, as they are those of the mean ε", "lowest_plasmon_eV": 0.84, "interband_onset_eV": null, "width_of_clear_window_above_plasmon_eV": 0.36, "reflectance_percent": {"450 nm": 32, "550 nm": 31, "633 nm": 33, "650 nm": 33}, "permittivity_at_633_nm": {"ε1": 9.1, "ε2": 7.4}, "interband_ε2": {"0.5 eV": 0.75, "0.75 eV": 0.27, "1 eV": 0.24, "1.25 eV": 1.3, "1.5 eV": 4.1, "2 eV": 7.3, "3 eV": 7.7, "5 eV": 7.7}, "colour_CIELAB": {"L*": 63, "a*": 2, "b*": -1, "C*": 3}, "sunlight_absorbed_by_an_opaque_piece_percent": 67, "daylight_through_a_10_nm_film_percent": 48, "width_of_hyperbolic_range_eV": 0.0, "absorption_of_a_small_sphere_in_water_um2_per_um3": {"400 to 700 nm": 9.8, "700 to 1350 nm": 2.7}, "mean_interband_ε2_from_800_to_2500_nm": 1.1}, "structure": {"cell": {"a": 18.978, "b": 4.341, "c": 8.736, "beta": 103.45}, "sites": [["La", "4i", 0.1665, 0, 0.0857], ["La", "4i", 0.1738, 0, 0.5843], ["La", "4i", 0.4989, 0, 0.7694], ["As", "4i", 0.3338, 0, 0.1677], ["P", "2a", 0, 0, 0], ["P", "4i", 0.335, 0, 0.6671], ["Te", "2c", 0, 0, 0.5]], "relaxed_in": "r²SCAN+rVV10", "starting_structure": "a calculated one from the Alexandria database"}, "ground_state": {"method": "r²SCAN+rVV10", "program": "dft", "energy_above_hull_meV_per_atom": 4, "magnetic_order": "none"}, "notes_on_the_results": {"notes": ["The free electrons' plasma energy is 2.78 eV (2.9 along b, 2.8 at 42° from c and 2.6 at 28° from a). With the transitions between bands, the lowest plasmon lies at 0.84 eV, where the mean ε₁ rises through zero and ε₂, with the free electrons' part, is 1.5.", "Up to 8 eV, the mean ε₂ of the transitions between bands has local peaks of 10 at 4.2 eV and 9.2 at 6.1 eV. It is already over 1 at 0.3 eV, the lowest energy that is looked at, so no onset is given. But it falls under 1 higher up. Counting only energies below 5 eV, it stays there longest from 0.47 eV, and that stretch ends at 1.21 eV. It stays under 1 from the plasmon up to 1.21 eV, which is a clear window of 0.36 eV.", "Between 0.5 and 5 eV, a small sphere of it in water absorbs with its most prominent peak at 0.75 eV, where its cross-section for each volume is 37 μm² per μm³ and ε is −3.3 + 1.9i for the polarisation that absorbs most. By 5 eV that cross-section has risen further, to 47. The sphere's plasmon needs ε₁ near −3.5 and a small ε₂.", "From 6.15 eV to 6.24 eV, ε₁ is negative for one polarisation and positive for another. But to count as hyperbolic it has to be larger in size than ε₂ in both, and no such range is 0.05 eV wide. Within that stretch it comes nearest at 6.20 eV, where ε is −0.27 + 8.9i at 14° from a and 0.25 + 9.1i along b."]}, "run_times": {"this_property": ["r²SCAN+rVV10 single point with independent-particle optics (12 atoms, 200 k-points, 100-point k-mesh for the optics, 232 bands, k·p interpolation between the k-points): 1.8 min on 16 vCPUs (AMD EPYC)."]}}